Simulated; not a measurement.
{"material": "Hf0.5Zr0.5O2 with Y on 12.5% of the cation sites and compensating vacancies on 3.12% of the O sites, stress-free", "series": ["Hf0.5Zr0.5O2 with 4 X on cation sites and 2 anion vacancies, in a cell of 32 formula units, stress-free: the element X changes", "Hf0.5Zr0.5O2 with 2n Y on cation sites and n anion vacancies, in a cell of 32 formula units, stress-free: the number n changes", "Fluorite oxides with 4 Y on cation sites and 2 anion vacancies, in a cell of 32 formula units, stress-free: the host changes"], "method": "Plane-wave PAW DFT in our DFT code, with static nuclei, in a neutral periodic cell of 32 formula units, Hf14Zr14Y4O62. Structures were searched with the learned potential PET-MAD, which also proposed the steps, and relaxed on r²SCAN+rVV10's forces at the k-point (¼, ¼, ¼). Values in r²SCAN, PBEsol and LDA are each relaxed again in that functional, on its own lattice, and HSE06's are single points on the r²SCAN+rVV10 structures. Energies, gaps and charges are taken on four k-points that include Γ, after a search for lower electronic states, which also tries spin in the main method, and in the others if the gap is narrow. A gap is between the last filled and the first empty level there, a defect's included. The smooth cutoff is centred at 570 eV, or 510 eV in HSE06. The cell's edges are free and its angles held, but for the monoclinic phase's own. The polar phase's long axis is a, its polar and spacer layers alternate along b, and its polar axis is c. Space groups are those of the pure oxides. Each phase was tested for a plateau by relaxing its atoms further, towards 0.001 eV/Å, and then its cell if they moved, and any fall of over 0.5 meV per formula unit was kept. The cations are in one fixed quasi-random arrangement. Coordinations are Hoppe's effective ones, with their weighted bond lengths. PET-MAD tried each compensating vacancy or guest anion on each site in turn, separately in each stress-free phase. With several such vacancies that reaches only a few of their arrangements, so a phase's lowest one may lie several to tens of meV per formula unit under the one that is given. The search for the tetragonal phase leans against forms in which Hf and Zr lose their eighth bond, and of two searches for a sevenfold phase, one that keeps it whole is preferred to one that half collapses. Two cells' levels are lined up by the mean electrostatic potential at their O atoms. There is no vibrational, surface or interface energy.", "known_errors": ["The checks against measurements give mean differences, for r²SCAN+rVV10 unless another method is named. Our marks were set beforehand. A value's is in brackets, and changes between compositions or stresses have to be within 50% of their size, with 80% going the right way.", "The polar phase's lattice constants, against measured ones of HfO2 with Ce, Y or Zr and of ZrO2: 0.6% off on 16 values (mark 1%). This met our marks.", "The HSE06 gap, against a film of Hf0.5Zr0.5O2: 6% too high on 1 value (mark 10%). This met our marks.", "The tetragonal phase's energy over the monoclinic's at 0 K, against the heats of that change in hot HfO2 and ZrO2: 28% too high on 2 values (mark 30%); the change is 98% off. This missed our marks.", "Whether the dopants with which one lab found a high remanent polarisation (Y, La, Sr, Ba, Nd, Sm and Er) favour polar over monoclinic HfO2, at 6.25%, more than those with a low one (Al, Ga, In, Mg, Co and Ni): 42 of 42 pairs go the right way. This met our marks. The order within either group wasn't tested.", "Which way HfO2's phases move with more Y, Sr, Ba, Mg or Ce, against experiment: 5 of 6 go the right way. This met our marks. The wrong one is Mg's.", "Other dopants weren't checked, nor the effects of vacancies or strain.", "VASP's r²SCAN+rVV10 differs by 6% on 23 energies (of 36 meV per formula unit on average).", "In undoped crystals, on 33 energies (of 47 meV per formula unit on average), the differences from the RPA are 6% for r²SCAN+rVV10, 33% for r²SCAN, 13% for PBEsol, 35% for LDA and 50% for HSE06.", "A doped cell's stress-free phases are searched twice, the second time harder. So a lower form may remain.", "Another quasi-random arrangement of the dopants changed 84 energies between phases by 24% on average, and 28 meV per formula unit at most."], "energy_over_the_polar_phase_meV_per_formula_unit": {"monoclinic (P2₁/c)": {"r²SCAN+rVV10": -14.2, "r²SCAN": -29.3, "PBEsol": -29.1, "LDA": -15.0, "HSE06": -39.8, "methods_agree_on_the_sign": "yes"}, "antipolar orthorhombic (Pbca)": {"r²SCAN+rVV10": -2.3, "r²SCAN": -0.6, "PBEsol": -0.6, "LDA": -0.6, "HSE06": 0.8, "methods_agree_on_the_sign": "too close to tell"}, "tetragonal (P4₂/nmc)": {"r²SCAN+rVV10": -16.7, "r²SCAN": -9.5, "PBEsol": -16.3, "LDA": -33.1, "HSE06": -11.6, "methods_agree_on_the_sign": "yes"}}, "lowest_of_these": {"r²SCAN+rVV10": "tetragonal", "r²SCAN": "monoclinic", "PBEsol": "monoclinic", "LDA": "tetragonal", "HSE06": "monoclinic"}, "r²SCAN+rVV10_over_the_polar_phase_in_two_other_quasi_random_arrangements_searched_once_meV_per_formula_unit": [{"monoclinic": -11.0, "antipolar": -6.2, "tetragonal": -34.9}, {"monoclinic": -21.1, "antipolar": -5.9, "tetragonal": -19.4}], "changes": {"from": "Hf0.5Zr0.5O2, stress-free", "the monoclinic (P2₁/c) phase's energy over the polar phase's, in meV per formula unit": {"r²SCAN+rVV10": 24.7, "r²SCAN": 26.4, "PBEsol": 27.3, "LDA": 29.2, "HSE06": 25.8, "methods_agree_on_the_sign": "yes"}, "the antipolar orthorhombic (Pbca) phase's energy over the polar phase's, in meV per formula unit": {"r²SCAN+rVV10": 14.5, "r²SCAN": 12.4, "PBEsol": 13.4, "LDA": 15.3, "HSE06": 11.3, "methods_agree_on_the_sign": "yes"}, "the tetragonal (P4₂/nmc) phase's energy over the polar phase's, in meV per formula unit": {"r²SCAN+rVV10": -70.6, "r²SCAN": -65.9, "PBEsol": -66.8, "LDA": -72.3, "HSE06": -65.8, "methods_agree_on_the_sign": "yes"}, "the polar phase's gap, in eV": {"r²SCAN+rVV10": -0.4, "r²SCAN": -0.36, "PBEsol": -0.28, "LDA": -0.31, "HSE06": -0.41, "methods_agree_on_the_sign": "yes"}, "the polar phase's last filled and first empty levels, in eV": {"HSE06": [0.01, -0.4]}}, "phases": {"polar orthorhombic (Pca2₁)": {"search": "PET-MAD relaxed 171 starts, of which 169 kept this phase, and r²SCAN+rVV10 refined 18.", "r²SCAN+rVV10": {"a_b_c_A": [5.255, 5.079, 5.126], "volume_per_cation_site_A3": 34.2, "by_element": {"Y": {"coordination": 6.8, "bond_A": 2.287, "bader_charge_e": 2.25}, "Hf": {"coordination": 6.5, "bond_A": 2.122, "bader_charge_e": 2.72}, "Zr": {"coordination": 6.6, "bond_A": 2.143, "bader_charge_e": 2.68}, "O": {"coordination": 3.4, "bond_A": 2.144, "bader_charge_e": -1.36}}, "mean_anion_shifts_from_fluorite_A": {"tetragonal_along_a": 0.306, "polar_along_c": 0.234, "antipolar_along_c": 0.228}, "rms_shift_from_the_pure_phase_A": 0.19}, "r²SCAN": {"a_b_c_A": [5.273, 5.09, 5.14]}, "PBEsol": {"a_b_c_A": [5.245, 5.073, 5.118]}, "LDA": {"a_b_c_A": [5.195, 5.036, 5.077]}, "gap_eV": {"r²SCAN+rVV10": 4.18, "r²SCAN": 4.22, "PBEsol": 3.75, "LDA": 3.74, "HSE06": 5.31}, "lowest_sites_found": [{"what": "anion vacancy", "bonded_sites": ["Hf", "Y", "Zr"], "nearest_dopant_A": 2.0, "nearest_vacancy_A": 5.8}, {"what": "anion vacancy", "bonded_sites": ["Hf", "Hf", "Zr"], "nearest_dopant_A": 3.5, "nearest_vacancy_A": 5.8}]}, "monoclinic (P2₁/c)": {"search": "PET-MAD relaxed 171 starts, of which 171 kept this phase, and r²SCAN+rVV10 refined 18.", "r²SCAN+rVV10": {"a_b_c_A": [5.31, 5.159, 5.218], "angles_deg": [90.0, 90.0, 98.9], "volume_per_cation_site_A3": 35.31, "by_element": {"Y": {"coordination": 6.6, "bond_A": 2.275, "bader_charge_e": 2.24}, "Hf": {"coordination": 6.5, "bond_A": 2.119, "bader_charge_e": 2.71}, "Zr": {"coordination": 6.6, "bond_A": 2.137, "bader_charge_e": 2.68}, "O": {"coordination": 3.4, "bond_A": 2.14, "bader_charge_e": -1.36}}}, "r²SCAN": {"a_b_c_A": [5.336, 5.179, 5.222], "angles_deg": [90.0, 90.0, 99.1]}, "PBEsol": {"a_b_c_A": [5.311, 5.16, 5.209], "angles_deg": [90.0, 90.0, 99.3]}, "LDA": {"a_b_c_A": [5.262, 5.118, 5.17], "angles_deg": [90.0, 90.0, 99.2]}, "gap_eV": {"r²SCAN+rVV10": 4.06, "r²SCAN": 4.1, "PBEsol": 3.6, "LDA": 3.56, "HSE06": 5.16}, "last_filled_and_first_empty_levels'_shifts_from_the_polar_phase_eV": {"HSE06": [-0.03, -0.18]}, "lowest_sites_found": [{"what": "anion vacancy", "bonded_sites": ["Hf", "Y", "Zr"], "nearest_dopant_A": 2.1, "nearest_vacancy_A": 5.5}, {"what": "anion vacancy", "bonded_sites": ["Hf", "Hf", "Zr"], "nearest_dopant_A": 3.6, "nearest_vacancy_A": 5.5}]}, "antipolar orthorhombic (Pbca)": {"search": "PET-MAD relaxed 171 starts, of which 171 kept this phase, and r²SCAN+rVV10 refined 18.", "r²SCAN+rVV10": {"a_b_c_A": [5.257, 5.062, 5.126], "volume_per_cation_site_A3": 34.1, "by_element": {"Y": {"coordination": 6.7, "bond_A": 2.283, "bader_charge_e": 2.25}, "Hf": {"coordination": 6.6, "bond_A": 2.125, "bader_charge_e": 2.72}, "Zr": {"coordination": 6.6, "bond_A": 2.143, "bader_charge_e": 2.68}, "O": {"coordination": 3.4, "bond_A": 2.144, "bader_charge_e": -1.36}}}, "r²SCAN": {"a_b_c_A": [5.268, 5.076, 5.139]}, "PBEsol": {"a_b_c_A": [5.248, 5.056, 5.118]}, "LDA": {"a_b_c_A": [5.183, 5.029, 5.078]}, "gap_eV": {"r²SCAN+rVV10": 4.2, "r²SCAN": 4.24, "PBEsol": 3.75, "LDA": 3.79, "HSE06": 5.32}, "last_filled_and_first_empty_levels'_shifts_from_the_polar_phase_eV": {"HSE06": [-0.07, -0.07]}, "lowest_sites_found": [{"what": "anion vacancy", "bonded_sites": ["Hf", "Y", "Zr"], "nearest_dopant_A": 2.0, "nearest_vacancy_A": 5.3}, {"what": "anion vacancy", "bonded_sites": ["Hf", "Hf", "Zr"], "nearest_dopant_A": 3.5, "nearest_vacancy_A": 5.3}]}, "tetragonal (P4₂/nmc)": {"search": "PET-MAD relaxed 171 starts, of which 171 kept this phase, and r²SCAN+rVV10 refined 18.", "r²SCAN+rVV10": {"a_b_c_A": [5.111, 5.107, 5.149], "volume_per_cation_site_A3": 33.6, "by_element": {"Y": {"coordination": 7.8, "bond_A": 2.323, "bader_charge_e": 2.26}, "Hf": {"coordination": 6.6, "bond_A": 2.134, "bader_charge_e": 2.73}, "Zr": {"coordination": 6.9, "bond_A": 2.161, "bader_charge_e": 2.69}, "O": {"coordination": 3.5, "bond_A": 2.165, "bader_charge_e": -1.37}}, "rms_shift_from_the_pure_phase_A": 0.22, "share_of_Hf_and_Zr_with_eight_bonds_of_those_that_vacancies_allow": 0.81}, "r²SCAN": {"a_b_c_A": [5.124, 5.121, 5.173]}, "PBEsol": {"a_b_c_A": [5.102, 5.099, 5.137]}, "LDA": {"a_b_c_A": [5.06, 5.056, 5.083]}, "gap_eV": {"r²SCAN+rVV10": 4.51, "r²SCAN": 4.46, "PBEsol": 4.01, "LDA": 4.04, "HSE06": 5.66}, "last_filled_and_first_empty_levels'_shifts_from_the_polar_phase_eV": {"HSE06": [-0.08, 0.27]}, "lowest_sites_found": [{"what": "anion vacancy", "bonded_sites": ["Hf", "Hf", "Zr", "Zr"], "nearest_dopant_A": 4.0, "nearest_vacancy_A": 5.7}, {"what": "anion vacancy", "bonded_sites": ["Hf", "Hf", "Zr", "Zr"], "nearest_dopant_A": 4.2, "nearest_vacancy_A": 5.7}]}, "non-polar orthorhombic (Pbcn)": {"search": "PET-MAD relaxed 395 starts, of which 26 kept this phase, and r²SCAN+rVV10 refined 4.", "not_found": "In r²SCAN+rVV10 it relaxed to a structure nearer to the tetragonal phase. It ended 0.22 Å rms from the pure tetragonal phase, with 0 atoms over 0.7 Å from its sites, and 19% of the way to the polar phase. That end lies at -3.3 meV per formula unit from the polar phase."}}, "r²SCAN+rVV10_structure_of_the_polar_phase": {"cell_A": [[10.51, 0.0, 0.0], [0.0, 10.158, 0.0], [0.0, 0.0, 10.252]], "fractional_positions": {"Y": "0.0142 0.0040 0.9990; 0.2378 0.5185 0.2701; 0.5010 0.5109 0.5014; 0.4868 0.7448 0.7516", "Hf": "0.0167 0.0102 0.4930; 0.9816 0.2418 0.7501; 0.0080 0.5053 0.5057; 0.9833 0.7416 0.2485; 0.2649 0.2440 0.4977; 0.2399 0.7476 0.5157; 0.5044 0.2356 0.2572; 0.4890 0.2477 0.7574; 0.5175 0.5067 0.9933; 0.4915 0.7367 0.2330; 0.7395 0.0090 0.7526; 0.7673 0.2421 0.0008; 0.7697 0.2437 0.4974; 0.7685 0.7357 0.9941", "Zr": "0.9851 0.2439 0.2455; 0.0187 0.5066 0.0024; 0.9805 0.7397 0.7500; 0.2359 0.0102 0.2486; 0.2372 0.0088 0.7382; 0.2592 0.2311 0.9823; 0.2331 0.5081 0.7499; 0.2641 0.7401 0.0003; 0.5185 0.0073 0.0014; 0.5206 0.0196 0.5194; 0.7398 0.0033 0.2505; 0.7309 0.5072 0.2494; 0.7338 0.5087 0.7472; 0.7609 0.7398 0.4966", "O": "0.1418 0.1466 0.1221; 0.1189 0.1502 0.3723; 0.1349 0.1419 0.6174; 0.1231 0.1454 0.8613; 0.0821 0.4012 0.1758; 0.1737 0.4131 0.4524; 0.0631 0.4081 0.6863; 0.1858 0.4058 0.9319; 0.1300 0.6523 0.1277; 0.1029 0.6465 0.3849; 0.1224 0.6395 0.6312; 0.1151 0.6384 0.8774; 0.0727 0.9068 0.1861; 0.1828 0.9129 0.4194; 0.0815 0.8947 0.6558; 0.1876 0.8953 0.9008; 0.3870 0.1410 0.1276; 0.3759 0.0971 0.3807; 0.3884 0.1286 0.6269; 0.3685 0.0988 0.8724; 0.3927 0.3575 0.3701; 0.3238 0.3505 0.6662; 0.4268 0.3406 0.9276; 0.3893 0.6016 0.1269; 0.3657 0.6745 0.3809; 0.3596 0.6165 0.6277; 0.3646 0.6023 0.8813; 0.3264 0.8516 0.1747; 0.3443 0.8770 0.6258; 0.4331 0.8416 0.9418; 0.6420 0.1397 0.1289; 0.6221 0.1404 0.3818; 0.6382 0.1509 0.6268; 0.6163 0.1442 0.8782; 0.5609 0.4014 0.1659; 0.6696 0.3928 0.4130; 0.5683 0.4095 0.6860; 0.6811 0.4032 0.9258; 0.6338 0.6401 0.1197; 0.6135 0.6449 0.3644; 0.6359 0.6426 0.6201; 0.6244 0.6385 0.8770; 0.5683 0.9117 0.1797; 0.6554 0.8971 0.4255; 0.5764 0.9247 0.6829; 0.6831 0.9077 0.9282; 0.8823 0.1111 0.1303; 0.8668 0.1058 0.3777; 0.8887 0.1038 0.6248; 0.8622 0.1140 0.8724; 0.8205 0.3469 0.1730; 0.9282 0.3435 0.4229; 0.8197 0.3424 0.6702; 0.9353 0.3379 0.9292; 0.8841 0.6067 0.1246; 0.8603 0.6042 0.3754; 0.8796 0.6076 0.6250; 0.8681 0.5981 0.8743; 0.8187 0.8408 0.1705; 0.9220 0.8488 0.4195; 0.8199 0.8450 0.6728; 0.9252 0.8322 0.9175"}}, "run_times": ["one phase's search with PET-MAD, and its r²SCAN+rVV10 relaxations in our DFT code, 15 runs (94 atoms): 1,095 to 4,611 s each on 4 vCPUs (AMD EPYC).", "one phase's search with PET-MAD, and its r²SCAN+rVV10 relaxations in our DFT code, 5 runs (94 atoms): 1,844 to 5,693 s each on 8 vCPUs (AMD EPYC).", "tighter r²SCAN+rVV10 relaxations of the phases in our DFT code, 12 runs (94 atoms): 69 to 1,141 s each on 8 vCPUs (AMD EPYC, Intel Xeon).", "r²SCAN+rVV10 single points in our DFT code, with a search for lower electronic states and Bader charges (94 atoms): 927 s on 16 vCPUs (AMD EPYC).", "the phases, bands and saddle relaxed again in r²SCAN, in our DFT code, with steps from PET-MAD (94 atoms): 803 s on 8 vCPUs (AMD EPYC).", "tighter r²SCAN relaxations of the phases in our DFT code (94 atoms): 222 s on 8 vCPUs (AMD EPYC).", "r²SCAN single points in our DFT code, with a search for lower electronic states (94 atoms): 294 s on 16 vCPUs (AMD EPYC).", "the phases, bands and saddle relaxed again in PBEsol, in our DFT code, with steps from PET-MAD (94 atoms): 773 s on 8 vCPUs (AMD EPYC).", "tighter PBEsol relaxations of the phases in our DFT code (94 atoms): 147 s on 8 vCPUs (AMD EPYC).", "PBEsol single points in our DFT code, with a search for lower electronic states (94 atoms): 81 s on 16 vCPUs (AMD EPYC).", "the phases, bands and saddle relaxed again in LDA, in our DFT code, with steps from PET-MAD (94 atoms): 389 s on 8 vCPUs (AMD EPYC).", "tighter LDA relaxations of the phases in our DFT code (94 atoms): 127 s on 8 vCPUs (AMD EPYC).", "LDA single points in our DFT code, with a search for lower electronic states (94 atoms): 48 s on 16 vCPUs (AMD EPYC).", "HSE06 single points in our DFT code, with a search for lower electronic states (94 atoms): 60 s on one H200.", "r²SCAN+rVV10 single points in our DFT code, with a search for lower electronic states, 2 runs (94 atoms): 147 to 149 s each on 8 vCPUs (AMD EPYC)."]}